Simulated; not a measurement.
{"guest": "Nb", "face": "MnP-type RhSi(011)", "about": "Nb in place of Si, from the face inwards. That bears on whether it gathers at the face of a growing film of RhSi, or is buried in it. The face was cut from the crystal with a = 5.57, b = 3.11, c = 6.39 Å, with Si outermost.", "method": "Plane-wave PAW DFT in VASP 6.6.1, with its usual datasets at 450 eV. rev-vdW-DF2 made the structures, from the proposals of the learned potential PET-MAD. RPBE, BEEF-vdW and r²SCAN+rVV10 are single points on those, with all lengths scaled to each one's own lattice. The face is an ideal one, in a small cell with no other defect, and energies are electronic unless they say otherwise. The slab is Rh32Si32, 9.8 Å thick with its lowest 20 atoms held, in a cell of 0.79 nm² by 23.6 Å. Its k-mesh is 3×3 for structures and 4×4 shifted for energies, which are extrapolated from a Gaussian smearing of 0.2 eV, and have a dipole correction. The slab's runs have no spin, and each state was tested for a magnet from one start in rev-vdW-DF2. Against rev-vdW-DF2's, lengths are +0.8% in RPBE, +0.5% in BEEF-vdW, -0.5% in r²SCAN+rVV10. The guest is counted from solid Nb, and the atom that it replaces from solid Si, which needn't be in equilibrium with this compound.", "search": "One Si atom was replaced in each of 4 of its planes. At each site, PET-MAD relaxed 32 starts up to 1.5 Å off the site, and DFT the lowest one or two that stayed within 2.4 Å of it and left the other atoms on theirs. Any structure in which whole planes of the film had slid was set aside, even if lower, since these values are for the unfaulted film. The guest may be lower between the atoms, on top of the face, or where a neighbour has filled the site, none of which is sought here, and nor is any barrier.", "known_errors": ["Our check against measurements, mostly quoted ones, had only lone atoms in pure metals, with no halogen and only two on a lattice site. It added the interstitials' zero-point energies. For the deepest H's energy against the enthalpy of solution in the bulk, in 14 cases (H), rev-vdW-DF2 was off by a mean 0.11 eV (24% of their mean size), and by 21% in the changes between them, which met our mark. The first figure is 42% in RPBE, 52% in BEEF-vdW and 23% in r²SCAN+rVV10. For the face's state against the deepest, beside the enthalpy of segregation, in 15 cases (C, S, Si and H), rev-vdW-DF2 was off by a mean 0.29 eV (23% of their mean size), and by 56% in the changes between them, which missed our mark. The first figure is 25% in RPBE, 25% in BEEF-vdW and 30% in r²SCAN+rVV10. Those on a lattice site were off by 0.70 eV (50%) and 0.75 eV (79%), against measurements that we had marked beforehand as weak.", "In random samples, the differences between a case's states and tops moved by a mean 0.01 eV (1% of their mean size) and at most 0.10 eV, in 174 cases, with two more k-points each way in rev-vdW-DF2. Lone atoms' formation energies then moved by a mean 0.01 eV (1% of their mean size) and at most 0.14 eV, in 171 cases. The Bader charges' grid wasn't tested.", "Our DFT code, a second code with its own datasets, differed on the energies between states and tops by a mean 0.02 eV (1% of their mean size) and at most 0.14 eV, in 122 cases, and in r²SCAN+rVV10 by a mean 0.02 eV (1% of their mean size) and at most 0.15 eV, in 122 cases. It didn't repeat the formation energies.", "On lattice sites, a larger slab moved those differences in rev-vdW-DF2 by a mean 0.11 eV (13% of their mean size) and at most 0.53 eV, in 18 cases, and the formation energies by a mean 0.09 eV (5% of their mean size) and at most 0.59 eV, in 20 cases.", "Between the atoms, a larger slab moved those differences in rev-vdW-DF2 by a mean 0.08 eV (4% of their mean size) and at most 0.37 eV, in 9 cases, and the formation energies by a mean 0.05 eV (4% of their mean size) and at most 0.20 eV, in 9 cases.", "With three times the starts, on the same potential, 1 of 119 states and 1 of 15 tops were new or over 0.05 eV lower."], "sites": [{"site_under_the_outermost_atoms_Å": 0.0, "the_guest_lies": "in the site", "formation_energy_eV": {"rev-vdW-DF2": 1.98, "RPBE": 1.97, "BEEF-vdW": 1.97, "r²SCAN+rVV10": 1.99, "range": "0.02 eV, 1% of their mean size", "signs": "agree"}, "energy_over_that_at_4.2_Å_eV": {"rev-vdW-DF2": -0.17, "RPBE": -0.17, "BEEF-vdW": -0.31, "r²SCAN+rVV10": -0.31, "range": "0.14 eV, 58% of their mean size", "signs": "agree"}, "in_rev-vdW-DF2": {"move_off_the_site_Å": 0.51, "height_over_the_clean_face's_outermost_atoms_Å": 0.5, "nearest_neighbours_Å": {"Rh": [2.51, 2.54, 2.55, 2.56], "Si": [2.78]}, "bader_charge_e": 1.07, "largest_move_of_a_film_atom_Å": 0.13, "it_and_its_neighbours_Å": "Nb 0.00 0.00 0.50; Rh -2.21 0.49 -0.57; Rh 1.04 -1.92 -0.80; Rh 2.24 0.55 -0.59; Rh -0.07 2.24 -0.75; Si -1.27 -1.59 -1.39"}}, {"site_under_the_outermost_atoms_Å": 1.4, "the_guest_lies": "in the site", "formation_energy_eV": {"rev-vdW-DF2": 2.03, "RPBE": 2.03, "BEEF-vdW": 2.1, "r²SCAN+rVV10": 2.17, "range": "0.14 eV, 7% of their mean size", "signs": "agree"}, "energy_over_that_at_4.2_Å_eV": {"rev-vdW-DF2": -0.12, "RPBE": -0.11, "BEEF-vdW": -0.18, "r²SCAN+rVV10": -0.13, "range": "0.07 eV, 52% of their mean size", "signs": "agree"}, "in_rev-vdW-DF2": {"move_off_the_site_Å": 0.53, "height_over_the_clean_face's_outermost_atoms_Å": -1.5, "nearest_neighbours_Å": {"Rh": [2.49, 2.49, 2.55, 2.58, 2.6, 2.62], "Si": [2.75, 3.0]}, "bader_charge_e": 1.33, "largest_move_of_a_film_atom_Å": 0.56, "it_and_its_neighbours_Å": "Nb 0.00 0.00 -1.50; Rh 0.71 0.83 -3.73; Rh 2.18 -0.25 -0.31; Rh -0.06 -2.18 -0.17; Rh -1.13 2.10 -0.52; Rh -2.46 -0.39 -0.74; Rh -1.46 -1.07 -3.39; Si 1.12 1.80 0.26; Si -0.20 2.81 -2.54"}}, {"site_under_the_outermost_atoms_Å": 2.6, "the_guest_lies": "in the site", "formation_energy_eV": {"rev-vdW-DF2": 1.42, "RPBE": 1.36, "BEEF-vdW": 1.43, "r²SCAN+rVV10": 1.46, "range": "0.10 eV, 7% of their mean size", "signs": "agree"}, "energy_over_that_at_4.2_Å_eV": {"rev-vdW-DF2": -0.73, "RPBE": -0.78, "BEEF-vdW": -0.85, "r²SCAN+rVV10": -0.84, "range": "0.12 eV, 15% of their mean size", "signs": "agree"}, "in_rev-vdW-DF2": {"move_off_the_site_Å": 0.32, "height_over_the_clean_face's_outermost_atoms_Å": -2.25, "nearest_neighbours_Å": {"Rh": [2.41, 2.51, 2.58, 2.6, 2.62, 2.65], "Si": [2.86, 2.92]}, "bader_charge_e": 1.4, "largest_move_of_a_film_atom_Å": 0.51, "it_and_its_neighbours_Å": "Nb 0.00 0.00 -2.25; Rh 0.47 0.95 -0.08; Rh -0.93 2.03 -3.40; Rh -0.81 -1.60 -0.40; Rh 2.26 -0.56 -3.42; Rh 0.15 -2.42 -3.23; Rh -2.21 -0.53 -3.62; Si 1.36 1.53 -4.25; Si 2.70 0.52 -1.25"}}, {"site_under_the_outermost_atoms_Å": 4.2, "the_guest_lies": "in the site", "formation_energy_eV": {"rev-vdW-DF2": 2.15, "RPBE": 2.14, "BEEF-vdW": 2.28, "r²SCAN+rVV10": 2.3, "range": "0.16 eV, 7% of their mean size", "signs": "agree"}, "in_rev-vdW-DF2": {"move_off_the_site_Å": 0.57, "height_over_the_clean_face's_outermost_atoms_Å": -4.24, "nearest_neighbours_Å": {"Rh": [2.44, 2.49, 2.56, 2.61, 2.62, 2.63], "Si": [2.83, 2.97]}, "bader_charge_e": 1.36, "largest_move_of_a_film_atom_Å": 0.62, "it_and_its_neighbours_Å": "Nb 0.00 0.00 -4.24; Rh -0.56 -0.88 -6.45; Rh 0.93 -2.04 -3.16; Rh -2.26 0.55 -3.17; Rh -0.19 2.45 -3.36; Rh 2.21 0.52 -2.94; Rh 0.75 1.67 -6.13; Si -1.39 -1.54 -2.32; Si -2.74 -0.46 -5.27"}}], "doubts": ["Some of these results are doubtful; see the notes after them."], "notes_on_the_results": {"doubts": ["The state at 1.4 Å has a whole plane of the film shifted sideways by 0.3 Å, so its energy may depend on the slab's size.", "The state at 4.2 Å has a whole plane of the film shifted sideways by 0.5 Å, so its energy may depend on the slab's size."]}, "run_times": ["rev-vdW-DF2 single points on a crystal at several volumes in VASP, 3 runs (1 to 8 atoms): 382 to 872 s each on 16 vCPUs (AMD EPYC).", "RPBE single points on a crystal at several volumes in VASP, 3 runs (1 to 8 atoms): 23 to 295 s each on 16 vCPUs (AMD EPYC, Intel Xeon).", "BEEF-vdW single points on a crystal at several volumes in VASP, 3 runs (1 to 8 atoms): 380 to 846 s each on 16 vCPUs (AMD EPYC).", "r²SCAN+rVV10 single points on a crystal at several volumes in VASP, 3 runs (1 to 8 atoms): 96 to 819 s each on 16 vCPUs (AMD EPYC).", "a search with the learned potential PET-MAD, 5 runs (64 atoms): 43 to 86 s each on 16 vCPUs (AMD EPYC, Intel Xeon).", "rev-vdW-DF2 relaxation of a slab in VASP, with the learned potential PET-MAD choosing the steps, 6 runs (64 atoms): 979 to 2,025 s each on 16 vCPUs (AMD EPYC, Intel Xeon).", "rev-vdW-DF2 single point on a slab in VASP, with Bader's charges by critic2, 5 runs (64 atoms): 640 to 1,068 s each on 16 vCPUs (AMD EPYC, Intel Xeon).", "RPBE, BEEF-vdW and r²SCAN+rVV10 single points on a slab in VASP, 5 runs (64 atoms): 2,163 to 5,288 s each on 16 vCPUs (AMD EPYC, Intel Xeon).", "rev-vdW-DF2 test for spin in VASP, 5 runs (64 atoms): 1,634 to 7,819 s each on 16 vCPUs (AMD EPYC, Intel Xeon)."]}